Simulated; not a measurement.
{"material": "amorphous SiO₂/largely crystalline HfO₂ with an oxide layer of 50% Ce and 50% Sc", "family": "dipole layers between amorphous silica and largely crystalline hafnia", "design": {"dopant": "Sc", "codopant": "Ce", "share": 50}, "added_cations_1e14_per_cm2": {"Ce": 3.63, "Sc": 3.63}, "method": "Learned potentials made this structure. NEP89 quenched the two films, and PET-MAD relaxed them, and then, with every mass set to 25 u, melted the middle of the stack at 5000 K, held it at 3200 K for 4.5 ps, cooled it to 1400 K in 9 ps and then to 100 K, and relaxed it. r²SCAN at 500 eV (PAW, Γ point, dipole correction) then relaxed it for up to 12 steps, towards 0.12 eV/Å. Atoms tagged 0 stayed where the potentials put them, and those tagged 2 moved as one body. The undoped stacks' and crystalline oxides' values were calculated beforehand in the DFT code, with the same PAW files. A threshold shift is the vacuum step of a blank, which is the same stack with a layer of HfO₂, less this stack's.", "check_against_measurements": "This method missed its check: for six elements, differences between mean shifts were 0.32 V off, where 0.25 was allowed and predicting no change gives 0.44. That supports a large change's direction, and not its size. The other quantities are unchecked. No measured shift was compared for Ce. Measured with Sc alone, in other stacks: −0.05 V for a whole film of its oxide, with fixed charge taken out (Adachi et al., ECS Transactions 11(4), 157, 2007).", "limits": "There is no silicon channel, gate metal or fixed charge, and the layer was put at the interface by hand. The potentials have no explicit long-range electrostatics. PET-MAD's energies favour large dipoles more than r²SCAN's do, so it probably exaggerates differences between layers. The slab's free faces can set its gap. The melt's height is fixed by an assumed volume for each oxide, which the added thickness mostly repeats.", "note": "This is one small glass. Its step scatters from glass to glass by 0.6 to 1.2 V, depending on the layer, so only the mean of many is a prediction. A state's shares are as the DFT code divides it among the atoms, and another division would give other shares.", "zero_of_the_shifts": "The blank only adds HfO₂ to HfO₂, which should shift nothing, yet its vacuum step lies 0.26 ± 0.05 V from that of the stack with no layer, for an unknown cause. So the zero of these shifts is unsure by about that much, and those from the blank were mostly more negative than the measured ones.", "threshold_shift_of_all_cells_V": {"mean": -0.417, "standard_error": 0.062, "cells": 126, "mean_from_the_stack_with_no_layer": -0.152}, "r2SCAN": {"vacuum_step_hafnia_less_silica_eV": -0.632, "slab_gap_eV": 0.987, "highest_filled_state_shares": {"O": 0.94, "Si": 0.0, "Hf": 0.06, "Ce": 0.0, "Sc": 0.0}, "lowest_empty_state_shares": {"O": 0.04, "Si": 0.0, "Hf": 0.0, "Ce": 0.96, "Sc": 0.0}, "threshold_shift_V": 0.178, "largest_force_left_eV_per_angstrom": 1.364, "dopants": {"Ce": {"effective_coordination_number": 4.39, "oxygen_bond_angstrom": 2.227, "share_of_its_oxygens_on_Si": 0.53, "share_of_its_oxygens_on_Hf": 0.53}, "Sc": {"effective_coordination_number": 4.97, "oxygen_bond_angstrom": 2.102, "share_of_its_oxygens_on_Si": 0.72, "share_of_its_oxygens_on_Hf": 0.44}}, "Si_O_Si_bridges": 37, "oxygens_on_one_Si": 23, "O_O_bonds": 0}, "structure_from_the_learned_potentials": {"cell_angstrom": [10.5, 10.5, 29.0], "elements": "O O Si Si Si O O O Si O O Si O O Si O Si O Si Si O O O O O Si O Si O O O O Si O Si Si O O Si O O O O Si O O O O O O Si O O Si O O O O O O Si O Si O Si Si O O O Si Si O O O O O O O Hf O O Hf O Hf O Hf Hf O Hf O Hf Hf O O Hf O O O Hf O O O O O O Hf O O Hf O O Hf O O Hf O Hf O Hf O Hf Hf Hf O Hf O Hf O O O Hf O O O O O O O O O Hf O O Hf O O O Ce O Sc O O Sc O O O Sc O Ce O Ce Ce O O Sc O", "tags": "1110001110011001101110100001111000000010001001111010111100111110101110002211112111212211122112112221222112211121111121111221221112121211221111121111111111111111111111", "positions_angstrom": [[7.586, 5.832, 11.642], [10.022, 10.18, 11.396], [0.409, 6.184, 10.722], [5.177, 0.056, 6.791], [10.236, 8.836, 7.177], [8.065, 0.122, 8.49], [0.515, 2.102, 12.576], [3.006, 10.365, 10.334], [7.474, 2.573, 10.882], [1.141, 4.42, 7.571], [4.697, 5.555, 5.611], [10.341, 1.297, 11.34], [8.976, 2.104, 11.065], [2.021, 5.082, 5.206], [1.091, 3.98, 6.005], [2.514, 8.86, 14.175], [5.611, 10.438, 16.88], [6.965, 6.523, 6.754], [9.585, 9.047, 10.287], [4.888, 5.172, 9.42], [1.162, 6.41, 9.307], [5.476, 10.496, 8.354], [8.062, 6.524, 9.214], [4.266, 1.364, 6.392], [8.49, 2.088, 6.762], [3.159, 6.142, 5.736], [2.283, 10.496, 5.421], [6.73, 10.413, 9.495], [0.603, 7.066, 15.114], [3.013, 2.44, 10.311], [5.284, 6.713, 9.677], [9.384, 10.019, 6.381], [2.674, 8.983, 5.935], [4.204, 9.258, 6.512], [2.622, 1.268, 6.405], [8.585, 3.684, 6.418], [8.774, 4.814, 7.598], [2.877, 6.382, 7.324], [2.289, 1.187, 9.612], [6.706, 0.15, 6.185], [2.934, 7.616, 5.053], [1.292, 8.655, 6.766], [1.713, 9.04, 16.574], [8.154, 0.487, 6.912], [1.854, 2.555, 5.826], [7.906, 9.115, 10.31], [3.227, 4.88, 9.337], [2.471, 0.028, 18.453], [4.983, 4.453, 10.88], [9.471, 7.399, 6.984], [3.305, 3.364, 14.909], [7.084, 4.106, 5.827], [7.508, 3.871, 9.907], [1.216, 8.547, 15.075], [6.836, 3.036, 12.356], [5.613, 9.613, 10.523], [10.009, 3.853, 5.572], [5.543, 4.683, 7.974], [4.539, 0.256, 12.666], [10.154, 7.627, 10.965], [8.23, 5.271, 10.279], [6.488, 8.398, 13.392], [4.203, 9.888, 11.303], [2.164, 1.002, 7.964], [7.335, 4.046, 13.598], [2.068, 5.464, 8.387], [0.733, 1.344, 9.995], [6.508, 5.349, 14.067], [6.62, 1.345, 10.332], [8.352, 6.4, 7.617], [6.032, 5.204, 6.501], [10.206, 9.215, 8.758], [9.299, 3.276, 22.303], [1.794, 10.136, 21.684], [9.468, 9.812, 18.741], [6.678, 8.923, 19.649], [5.01, 1.356, 17.314], [1.826, 6.531, 17.885], [3.236, 8.537, 22.132], [9.546, 6.973, 18.591], [7.489, 4.379, 20.291], [8.064, 8.408, 18.226], [9.878, 8.62, 23.947], [5.798, 3.538, 21.04], [1.824, 1.541, 23.609], [3.005, 1.5, 21.946], [2.928, 8.458, 18.144], [4.904, 5.623, 21.09], [8.888, 3.305, 15.844], [4.053, 3.318, 22.099], [8.611, 1.357, 22.098], [0.695, 10.49, 19.831], [3.6, 8.152, 20.077], [6.735, 4.692, 22.843], [5.947, 10.447, 21.061], [8.591, 5.272, 16.513], [9.69, 6.97, 22.062], [7.137, 7.683, 23.874], [5.861, 6.556, 22.922], [4.665, 2.816, 14.284], [9.804, 10.111, 21.807], [1.429, 3.492, 21.809], [1.905, 8.588, 23.763], [6.672, 2.074, 22.033], [9.826, 1.745, 20.35], [0.55, 6.863, 23.522], [1.648, 6.752, 21.824], [2.042, 1.677, 20.205], [5.534, 7.185, 19.881], [0.243, 1.516, 18.267], [1.817, 4.967, 23.832], [3.682, 1.824, 18.686], [3.585, 4.463, 16.128], [7.724, 0.573, 13.53], [8.595, 1.209, 18.442], [7.398, 0.923, 19.952], [8.644, 5.18, 22.064], [2.228, 5.037, 19.99], [0.769, 3.283, 19.705], [2.537, 3.954, 13.576], [0.759, 6.556, 19.724], [2.948, 5.113, 22.123], [0.436, 3.325, 23.503], [4.443, 6.638, 18.17], [8.307, 8.479, 22.469], [9.82, 1.36, 23.791], [4.504, 8.912, 13.987], [9.955, 4.998, 20.416], [1.161, 8.519, 19.534], [7.304, 10.273, 22.467], [3.334, 4.925, 18.108], [9.84, 5.15, 23.844], [2.489, 2.046, 15.506], [5.321, 8.328, 21.685], [7.337, 6.894, 21.386], [4.673, 1.424, 20.369], [3.866, 6.703, 23.184], [4.232, 10.46, 22.37], [2.254, 3.14, 18.156], [7.019, 6.538, 18.462], [8.536, 5.036, 18.69], [8.208, 3.12, 17.845], [4.667, 3.704, 19.088], [0.612, 10.21, 23.397], [7.167, 2.96, 14.866], [8.951, 4.181, 13.67], [4.698, 7.408, 15.299], [6.217, 6.314, 15.984], [4.106, 8.391, 12.004], [3.145, 4.008, 11.429], [7.74, 8.04, 16.26], [5.592, 10.351, 15.211], [5.868, 1.479, 13.716], [0.041, 9.689, 14.841], [1.366, 5.394, 11.784], [7.229, 10.375, 17.296], [0.202, 5.721, 16.487], [0.04, 4.525, 18.189], [1.041, 0.853, 16.356], [0.288, 3.965, 15.414], [8.237, 9.745, 14.798], [6.324, 7.545, 11.391], [9.284, 1.306, 16.146], [9.792, 5.01, 10.508], [0.493, 3.963, 13.291], [4.735, 9.238, 17.499]]}, "structure_after_r2SCAN": {"cell_angstrom": [10.5, 10.5, 29.0], "elements": "O O Si Si Si O O O Si O O Si O O Si O Si O Si Si O O O O O Si O Si O O O O Si O Si Si O O Si O O O O Si O O O O O O Si O O Si O O O O O O Si O Si O Si Si O O O Si Si O O O O O O O Hf O O Hf O Hf O Hf Hf O Hf O Hf Hf O O Hf O O O Hf O O O O O O Hf O O Hf O O Hf O O Hf O Hf O Hf O Hf Hf Hf O Hf O Hf O O O Hf O O O O O O O O O Hf O O Hf O O O Ce O Sc O O Sc O O O Sc O Ce O Ce Ce O O Sc O", "tags": "1110001110011001101110100001111000000010001001111010111100111110101110002211112111212211122112112221222112211121111121111221221112121211221111121111111111111111111111", "positions_angstrom": [[7.566, 5.465, 11.549], [9.941, 10.081, 11.356], [0.383, 6.139, 10.64], [5.177, 0.056, 6.791], [10.236, 8.836, 7.177], [8.065, 0.122, 8.49], [0.386, 1.856, 12.723], [2.995, 10.223, 10.125], [7.532, 2.423, 10.677], [1.141, 4.42, 7.571], [4.697, 5.555, 5.611], [10.335, 1.166, 11.36], [9.052, 2.074, 10.971], [2.021, 5.082, 5.206], [1.091, 3.98, 6.005], [2.345, 8.886, 13.873], [5.552, 10.283, 16.442], [6.965, 6.523, 6.754], [9.534, 8.961, 10.234], [4.804, 5.252, 9.328], [1.171, 6.451, 9.265], [5.476, 10.496, 8.354], [7.993, 6.437, 9.219], [4.266, 1.364, 6.392], [8.49, 2.088, 6.762], [3.159, 6.142, 5.736], [2.283, 10.496, 5.421], [6.737, 10.256, 9.46], [0.515, 6.911, 14.685], [3.143, 2.347, 10.36], [5.144, 6.825, 9.416], [9.384, 10.019, 6.381], [2.674, 8.983, 5.935], [4.204, 9.258, 6.512], [2.622, 1.268, 6.405], [8.585, 3.684, 6.418], [8.774, 4.814, 7.598], [2.877, 6.382, 7.324], [2.353, 1.154, 9.605], [6.706, 0.15, 6.185], [2.934, 7.616, 5.053], [1.292, 8.655, 6.766], [1.458, 8.948, 16.215], [8.154, 0.487, 6.912], [1.854, 2.555, 5.826], [7.871, 8.982, 10.208], [3.209, 4.78, 9.281], [2.5, -0.226, 18.076], [5.009, 4.777, 10.873], [9.471, 7.399, 6.984], [3.331, 3.232, 14.486], [7.084, 4.106, 5.827], [7.567, 3.675, 9.646], [1.036, 8.428, 14.715], [6.768, 2.983, 12.012], [5.603, 9.377, 10.391], [10.009, 3.853, 5.572], [5.543, 4.683, 7.974], [4.461, 0.11, 12.396], [10.061, 7.538, 10.914], [8.243, 5.071, 10.129], [6.407, 8.308, 13.122], [4.169, 9.694, 11.072], [2.164, 1.002, 7.964], [7.181, 4.175, 13.106], [2.068, 5.464, 8.387], [0.83, 1.302, 10.108], [6.266, 5.406, 13.636], [6.641, 1.141, 10.363], [8.352, 6.4, 7.617], [6.032, 5.204, 6.501], [10.206, 9.215, 8.758], [9.18, 3.076, 21.784], [1.674, 9.937, 21.165], [9.356, 9.613, 18.281], [6.562, 8.743, 19.131], [4.99, 1.193, 16.91], [1.744, 6.312, 17.372], [3.116, 8.337, 21.613], [9.468, 6.774, 18.059], [7.374, 4.172, 19.802], [7.978, 8.22, 17.755], [9.758, 8.42, 23.428], [5.68, 3.33, 20.546], [1.705, 1.342, 23.09], [2.886, 1.3, 21.427], [2.831, 8.257, 17.628], [4.789, 5.432, 20.579], [8.615, 3.181, 15.375], [3.934, 3.119, 21.58], [8.491, 1.158, 21.579], [0.645, 10.264, 19.26], [3.489, 7.915, 19.543], [6.615, 4.493, 22.324], [5.829, 10.275, 20.558], [8.44, 5.126, 16.076], [9.571, 6.77, 21.542], [7.017, 7.483, 23.355], [5.742, 6.357, 22.403], [4.373, 2.858, 13.234], [9.685, 9.912, 21.288], [1.309, 3.292, 21.29], [1.786, 8.388, 23.244], [6.544, 1.848, 21.522], [9.735, 1.57, 19.76], [0.431, 6.663, 23.003], [1.528, 6.552, 21.305], [1.93, 1.507, 19.677], [5.441, 6.992, 19.399], [0.212, 1.226, 17.643], [1.697, 4.768, 23.313], [3.553, 1.61, 18.18], [3.897, 4.194, 15.716], [7.646, 0.539, 13.158], [8.533, 1.028, 17.969], [7.311, 0.73, 19.452], [8.524, 4.98, 21.544], [2.136, 4.837, 19.489], [0.673, 3.092, 19.198], [2.255, 4.017, 13.494], [0.666, 6.345, 19.219], [2.828, 4.913, 21.604], [0.316, 3.125, 22.984], [4.391, 6.433, 17.637], [8.187, 8.28, 21.95], [9.7, 1.16, 23.272], [4.331, 8.828, 13.727], [9.846, 4.813, 19.919], [1.059, 8.298, 19.028], [7.184, 10.073, 21.948], [3.278, 4.712, 17.655], [9.721, 4.951, 23.325], [2.649, 1.87, 15.087], [5.201, 8.128, 21.166], [7.216, 6.701, 20.858], [4.548, 1.239, 19.868], [3.746, 6.504, 22.665], [4.112, 10.261, 21.851], [2.158, 2.98, 17.619], [6.928, 6.349, 18.003], [8.423, 4.843, 18.234], [8.098, 2.946, 17.389], [4.571, 3.513, 18.626], [0.492, 10.01, 22.878], [6.841, 3.073, 14.43], [8.794, 4.153, 13.388], [4.465, 7.222, 14.869], [5.985, 6.141, 15.656], [3.999, 8.213, 11.794], [3.279, 3.929, 11.519], [7.554, 7.83, 15.808], [5.526, 10.284, 14.784], [5.818, 1.426, 13.255], [-0.182, 9.504, 14.414], [1.316, 5.364, 11.699], [7.168, 10.176, 16.812], [0.045, 5.569, 16.076], [-0.058, 4.354, 17.715], [0.829, 0.873, 15.595], [0.107, 3.681, 15.088], [8.015, 9.566, 14.351], [6.206, 7.255, 11.243], [9.115, 1.191, 15.617], [9.821, 4.92, 10.342], [0.331, 3.893, 13.034], [4.645, 9.042, 16.924]]}, "run_times": ["melt and quench of 2 cells with the learned potential PET-MAD, 64 runs (166 atoms): 2,159 to 4,455 s each on 4 vCPUs (AMD EPYC, Intel Xeon).", "r²SCAN relaxation, 127 runs (166 atoms): 387 to 5,953 s each on 16 vCPUs (AMD EPYC, Intel Xeon).", "HSE06 single point, 4 runs (166 atoms): 468 to 1,099 s each on 16 vCPUs (AMD EPYC, Intel Xeon)."]}